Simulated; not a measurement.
{"formula": "Cs2O", "space_group": "R-3m", "property": "electric field gradients and quadrupole couplings", "method": {"name": "r²SCAN+rVV10", "program": "dft", "known_error": "In our tests on 74 crystals, 83 quadrupole couplings of various elements lay typically 10% from the measured ones, and within 25% four times in five, though small ones can be far off."}, "notes": ["The gradients are for atoms at rest. Vzz is the tensor's principal value of largest size. A coupling is the size of eQVzz/h, for the isotope's tabulated quadrupole moment Q (Stone, IAEA, INDC(NDS)-0833, 2021).", "The remaining notes are on the crystal's structure and ground state.", "The gap in r²SCAN+rVV10 is typically 20 to 30% too narrow, by our tests."], "values": {"sites": {"Cs": {"Vzz_1e21_V_per_m2": 5.26, "asymmetry": 0.0, "isotope": "133Cs", "quadrupole_coupling_size_MHz": 0.436, "highest_NQR_line_MHz": 0.093}, "O": {"Vzz_1e21_V_per_m2": 0.25, "asymmetry": 0.0, "Vzz_axis": "along c", "isotope": "17O", "quadrupole_coupling_size_MHz": 0.157, "highest_NQR_line_MHz": 0.047}}}, "structure": {"cell": {"a": 4.132, "c": 19.421}, "sites": [["Cs", "6c", 0, 0, 0.2553], ["O", "3a", 0, 0, 0]], "relaxed_in": "r²SCAN+rVV10", "starting_structure": "a measured one from the Crystallography Open Database"}, "ground_state": {"method": "r²SCAN+rVV10", "program": "dft", "energy_above_hull_meV_per_atom": 0, "magnetic_order": "none"}, "notes_on_the_results": {"notes": ["By Löwdin's projections, O's p orbital along the axis of Vzz holds 1.63 electrons, and the two across it 1.62 each on average. These counts move charge from anions to cations, so they compare only between sites with like neighbours, and to about 0.03 electron. In our tests an imbalance of under 0.2 electron followed the gradient poorly."]}, "run_times": {"this_property": ["r²SCAN+rVV10 single point with electric field gradients (3 atoms, 500 k-points): 7 s on 4 vCPUs (AMD EPYC).", "r²SCAN+rVV10 single point (3 atoms, 500 k-points): 7 s on 4 vCPUs (AMD EPYC).", "Together these used 56 vCPU-seconds."]}}